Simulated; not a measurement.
{"material": "amorphous Zr₈₄Al₁₆ oxide", "family": "amorphous high-κ oxides", "design": {"base": "Zr", "second": "Al", "second_percent": 16, "third": null, "third_percent": 0, "fourth": null, "fourth_percent": 0, "nitrogen": 0}, "nominal_atomic_percent": {"Al": 5.48, "O": 65.75, "Zr": 28.77}, "method": "One cell of this glass, which learned potentials quenched from the melt and DFT then relaxed. One cell's values scatter about the glass's. Springs kept the hot anions from pairing. So fast a quench leaves more disorder than a real glass has, and the composition may really crystallise or unmix. VASP then calculated the cells in r²SCAN+rVV10 at one k-point, without spin. A cell counts as relaxed if no force is over 0.15 eV/Å. A learned potential proposes how the ions follow a strain or a field, and directions in which it slides are pinned. That can leave one cell's modulus a fifth too high. The moduli are Voigt's averages, an upper bound. Neighbours are counted within 1.32 times the cation's usual distance to its three nearest anions, and their means are over the cations. The mean bond length averages each kind of bond's median. The formation energy is from the elements' crystals and molecules, whose runs had their own cutoff and k-meshes, with no correction. The electrons' responses are plain r²SCAN's. The spectrum is of independent electrons on a finer mesh, with the empty bands raised by HSE06's shift. Tauc's line is fitted where α is 30,000 to 200,000 per cm, and no gap is given where it ends well below the cells' lowest transitions. The index is at 633 nm, from ε∞ in a finite field, with that spectrum's dispersion.", "check_against_measurements": {"summary": "Against measurements on dense films and bulk glasses of oxides and oxynitrides, this method's mean error, and its root-mean-square error in a change, were: density 1% low and 5% (45 cases); Young's modulus 18% low and 21% (29 cases); index 1% high and 3% (34 cases); dielectric constant κ 3% low and 37% (76 cases); Tauc gap 13% low and 23% (31 cases, and 1 with no value). Over amorphous materials of all sorts, they were 1% high and 2% for 50 bond lengths, and 1% high and 13% for 53 coordination numbers. No formation energy or thermal conductivity was compared.", "properties": {"density": {"bar": "met", "least_change_taken_as_resolved": "12%"}, "Young's modulus": {"bar": "missed, with an error in a change of 21% (23% among films), against a bar of 11% and 64% for predicting no change", "least_change_taken_as_resolved": "26%"}, "refractive index": {"bar": "missed, with an error in a change of 4.1% among films, against a bar of 3.5% and 19% for predicting no change", "least_change_taken_as_resolved": "7%"}, "dielectric constant κ": {"bar": "missed, with an error in a change of 37% (45% among films), against a bar of 15% and 90% for predicting no change", "least_change_taken_as_resolved": "57%"}, "Tauc gap": {"bar": "missed, with an error in a change of 23%, against a bar of 9% and 39% for predicting no change", "least_change_taken_as_resolved": "26%"}, "mean bond length": {"bar": "missed, with an error in a change of 2.7% among films, against a bar of 2% and 22% for predicting no change", "least_change_taken_as_resolved": "4%"}, "mean coordination number": {"bar": "missed, with an error in a change of 13% (15% among films), against a bar of 10% and 69% for predicting no change", "least_change_taken_as_resolved": "17%"}}}, "known_limit": "In the comparison with measurements, five of nine films with much La or Zr had a calculated κ of 1.6 to 1.8 times the measured one, though two of LaLuO₃ had a third too little. So a rise in κ that comes from adding either may not be real.", "atoms_in_the_cell": {"Al": 6, "O": 67, "Zr": 29}, "density_g_per_cm3": 4.992, "youngs_modulus_gpa": 122.027, "mean_coordination": 6.143, "mean_bond_length_angstrom": 2.1, "formation_energy_ev_per_atom": -3.581, "static_dielectric_constant": 19.084, "refractive_index": 2.087, "tauc_gap_ev": 5.223, "bulk_modulus_gpa": 108.862, "shear_modulus_gpa": 46.462, "electronic_dielectric_constant": 4.217, "hse06_gap_between_levels_at_gamma_ev": 4.892, "failures": [], "structure_from_the_learned_potential": {"cubic_cell_side_angstrom": 10.898, "positions_angstrom": {"Al": [[3.914, 6.765, 0.269], [0.993, 3.709, 1.951], [9.347, 8.57, 9.532], [4.206, 4.337, 2.086], [6.002, 1.552, 2.647], [2.609, 3.237, 6.826]], "O": [[6.264, 1.234, 5.111], [2.261, 6.276, 1.063], [3.981, 7.927, 1.611], [9.29, 7.03, 1.708], [0.845, 7.918, 2.424], [9.764, 10.159, 8.88], [9.613, 6.533, 4.332], [8.458, 5.661, 7.084], [4.615, 5.107, 0.539], [9.127, 0.642, 0.586], [6.172, 9.244, 4.705], [8.916, 10.141, 2.809], [6.479, 1.427, 0.861], [4.031, 10.285, 6.081], [0.463, 2.461, 0.785], [6.867, 5.092, 9.932], [0.573, 2.487, 3.244], [6.14, 6.774, 5.405], [1.627, 5.759, 4.255], [3.423, 6.415, 9.493], [7.238, 5.354, 1.651], [4.31, 1.096, 3.175], [1.002, 3.399, 6.04], [9.682, 4.043, 8.462], [2.887, 4.197, 8.21], [3.661, 6.534, 6.336], [3.811, 8.307, 4.119], [0.855, 7.106, 9.404], [6.429, 10.676, 2.705], [9.033, 6.815, 9.98], [0.61, 0.141, 1.844], [2.707, 3.409, 2.09], [3.865, 8.58, 8.016], [0.557, 0.311, 6.872], [10.515, 8.869, 0.024], [2.228, 0.816, 4.393], [5.572, 3.253, 2.232], [0.655, 6.056, 6.948], [3.87, 3.327, 5.548], [5.172, 2.95, 10.001], [7.722, 8.86, 10.303], [0.025, 5.116, 2.139], [4.169, 5.507, 3.41], [3.217, 0.98, 0.649], [6.959, 0.124, 9.386], [6.894, 8.247, 1.87], [10.373, 1.559, 9.301], [9.681, 1.123, 4.59], [6.49, 8.44, 7.459], [5.431, 10.006, 0.361], [8.734, 8.789, 5.155], [5.661, 4.68, 7.498], [10.838, 5.026, 10.45], [7.907, 2.479, 7.058], [6.638, 4.187, 4.794], [1.403, 8.799, 7.258], [5.52, 7.46, 10.361], [4.427, 10.848, 8.829], [7.945, 2.745, 9.758], [9.452, 7.947, 7.729], [7.779, 1.761, 3.2], [8.851, 3.382, 1.364], [9.442, 3.967, 4.389], [2.841, 1.511, 6.961], [8.528, 10.801, 6.62], [1.786, 10.568, 9.555], [0.261, 9.282, 4.77]], "Zr": [[9.945, 3.196, 10.375], [7.57, 4.153, 8.171], [2.315, 7.087, 7.913], [2.577, 10.462, 7.757], [4.823, 0.988, 10.474], [8.993, 5.222, 2.688], [10.036, 8.451, 3.394], [0.295, 6.842, 0.585], [10.35, 9.527, 6.605], [0.632, 1.53, 5.305], [4.18, 1.189, 5.248], [10.247, 5.947, 8.546], [5.296, 8.984, 2.73], [5.686, 9.202, 9.237], [0.114, 5.193, 5.217], [7.469, 10.357, 0.87], [4.918, 5.107, 5.322], [6.788, 3.579, 0.523], [2.596, 7.059, 3.034], [4.516, 4.702, 9.194], [7.888, 2.763, 5.03], [0.17, 10.854, 10.574], [7.686, 10.57, 4.566], [2.291, 1.292, 2.347], [7.81, 7.405, 6.315], [4.739, 8.344, 6.037], [7.336, 6.909, 0.295], [8.534, 0.888, 8.434], [9.811, 1.377, 2.405]]}}, "structure_relaxed_by_dft": {"cubic_cell_side_angstrom": 10.887, "positions_angstrom": {"Al": [[3.89, 6.758, 0.289], [0.985, 3.724, 1.992], [9.323, 8.539, 9.525], [4.198, 4.33, 2.104], [6.012, 1.526, 2.649], [2.634, 3.237, 6.794]], "O": [[6.248, 1.261, 5.025], [2.254, 6.258, 1.085], [3.947, 7.953, 1.599], [9.233, 7.016, 1.742], [0.822, 7.89, 2.432], [9.748, 10.134, 8.886], [9.568, 6.522, 4.37], [8.48, 5.626, 7.08], [4.602, 5.099, 0.556], [9.127, 0.661, 0.578], [6.126, 9.295, 4.673], [8.968, 10.146, 2.815], [6.485, 1.433, 0.849], [4.0, 10.279, 6.074], [0.51, 2.486, 0.799], [6.861, 5.094, 9.935], [0.544, 2.477, 3.246], [6.143, 6.8, 5.377], [1.625, 5.746, 4.262], [3.408, 6.411, 9.5], [7.204, 5.33, 1.677], [4.327, 0.897, 3.101], [1.022, 3.392, 6.024], [9.686, 4.006, 8.466], [2.931, 4.223, 8.157], [3.665, 6.54, 6.304], [3.786, 8.344, 4.098], [0.851, 7.1, 9.412], [6.54, 10.684, 2.682], [9.039, 6.789, 10.008], [0.633, 0.142, 1.813], [2.697, 3.412, 2.153], [3.862, 8.567, 8.003], [0.564, 0.317, 6.856], [10.472, 8.843, 0.042], [2.23, 0.847, 4.361], [5.531, 3.211, 2.237], [0.665, 6.037, 6.964], [3.892, 3.312, 5.507], [5.2, 2.968, 9.965], [7.692, 8.822, 10.269], [0.003, 5.121, 2.17], [4.175, 5.513, 3.409], [3.205, 1.067, 0.576], [6.945, 0.116, 9.41], [6.824, 8.276, 1.851], [10.381, 1.532, 9.296], [9.64, 1.12, 4.607], [6.483, 8.43, 7.442], [5.402, 10.015, 0.372], [8.701, 8.779, 5.153], [5.688, 4.699, 7.477], [10.86, 4.999, 10.447], [7.863, 2.47, 7.06], [6.666, 4.235, 4.731], [1.388, 8.787, 7.265], [5.495, 7.436, 10.358], [4.428, 10.84, 8.805], [7.952, 2.727, 9.759], [9.443, 7.923, 7.74], [7.79, 1.837, 3.164], [8.859, 3.39, 1.359], [9.449, 3.944, 4.409], [2.861, 1.514, 6.946], [8.516, 10.788, 6.63], [1.796, 10.498, 9.562], [0.26, 9.261, 4.782]], "Zr": [[9.967, 3.17, 10.373], [7.577, 4.141, 8.188], [2.315, 7.076, 7.915], [2.571, 10.456, 7.75], [4.84, 1.005, 10.434], [8.95, 5.201, 2.729], [10.013, 8.429, 3.397], [0.276, 6.814, 0.605], [10.35, 9.513, 6.615], [0.616, 1.539, 5.282], [4.161, 1.165, 5.204], [10.25, 5.922, 8.564], [5.22, 9.103, 2.69], [5.654, 9.161, 9.219], [0.112, 5.183, 5.234], [7.47, 10.347, 0.826], [4.932, 5.114, 5.315], [6.791, 3.567, 0.54], [2.594, 7.057, 3.043], [4.541, 4.729, 9.183], [7.868, 2.768, 5.026], [0.172, 10.805, 10.569], [7.703, 10.553, 4.559], [2.287, 1.29, 2.289], [7.814, 7.367, 6.312], [4.736, 8.35, 6.006], [7.314, 6.903, 0.339], [8.516, 0.889, 8.439], [9.774, 1.392, 2.405]]}}, "run_times": ["melt and quench on the learned potential PET-MAD-S 1.6 (with VASP's single points, to correct its pressure), 6 runs (97 to 102 atoms): 6,710 to 9,706 s each on 4 vCPUs (AMD EPYC).", "r²SCAN+rVV10 relaxation in VASP, 6 runs (97 to 102 atoms): 257 to 945 s each on 16 vCPUs (AMD EPYC, Intel Xeon).", "r²SCAN response to a field in VASP, 4 runs (97 to 102 atoms): 1,031 to 1,952 s each on 16 vCPUs (AMD EPYC, Intel Xeon).", "r²SCAN+rVV10 force constants in VASP, 4 runs (97 to 102 atoms): 408 to 670 s each on 16 vCPUs (Intel Xeon).", "r²SCAN+rVV10 elastic constants in VASP, 6 runs (97 to 102 atoms): 753 to 1,122 s each on 16 vCPUs (AMD EPYC, Intel Xeon).", "HSE06 levels in VASP, 4 runs (97 to 102 atoms): 282 to 342 s each on 16 vCPUs (AMD EPYC, Intel Xeon).", "r²SCAN optical spectrum in VASP, 4 runs (97 to 102 atoms): 915 to 1,313 s each on 16 vCPUs (AMD EPYC)."]}